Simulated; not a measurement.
{"formula": "ZrCo4Ni", "space_group": "F-43m", "property": "magnetocrystalline anisotropy and orbital moments", "method": {"name": "r²SCAN with spin–orbit coupling, by second variation with a local stand-in for r²SCAN's exchange–correlation kernel in the spins' response", "program": "dft", "known_error": "We haven't tested its orbital moments against measurements."}, "notes": ["Orbital moments are means over a site's atoms, within atomic spheres, in second variation, and positive where parallel to the atom's spin.", "The finest k-mesh has 512 points, with 54 empty bands and a smearing of 0.1 eV.", "The remaining notes are on the crystal's structure and ground state.", "r²SCAN puts the magnetic metals Cr, Fe and Co too low in energy beside many of their compounds, so one that has been made can seem unstable, most of all where that element is among its competing phases.", "r²SCAN can give a metal moments that are too large, or that the real one lacks, and can choose the wrong order."], "values": {"anisotropy_constant_MJ_per_m3": null, "spin_magnetisation_T": 1.01, "orbital_moments_μB": {"spins along a": {"Zr": -0.013, "Co": 0.075, "Ni": 0.056}}}, "structure": {"cell": {"a": 6.703}, "sites": [["Zr", "4a", 0, 0, 0], ["Co", "16e", 0.6242, 0.6242, 0.6242], ["Ni", "4c", 0.25, 0.25, 0.25]], "relaxed_in": "r²SCAN", "starting_structure": "a calculated one from the Alexandria database"}, "ground_state": {"method": "r²SCAN", "program": "dft", "energy_above_hull_meV_per_atom": 93, "magnetic_order": "ferromagnetic"}, "notes_on_the_results": {"notes": ["Spin–orbit coupling is added to the collinear state by second variation. In r²SCAN the spin moments within atomic spheres are Zr −0.38, Co 1.76, Ni 0.62 μB.", "The crystal and its order are cubic, so to second order in the coupling no direction is favoured. The fourth-order constant that is left isn't calculated. In a metal it is usually some hundredths of a MJ/m³, but can be much more where an atom has a large orbital moment."]}, "run_times": {"this_property": ["r²SCAN single point with force-theorem magnetic anisotropy (6 atoms, 8×8×8 k-mesh, spin-polarised): 78 s on 4 vCPUs (Intel Xeon)."]}}